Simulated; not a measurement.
{"series": "Responses to fields and strains: AlN with n Zn on cation sites and n Ti on cation sites, in a cell of 48 formula units, as a film at -3% strain", "what_changes": "the number n", "about": "These values are gathered from the members' own records, and the series may have further members that aren't given here. A pair of members is compared in the methods that have both. The methods disagree on it if two put it in opposite orders, each by more than any stated margin, and it's otherwise too close to tell if one is within that margin. Signs are counted likewise. A percentage is null where the mean size is within the margin. Agreement between methods doesn't show that they're right.", "quantities": [{"quantity": "the wurtzite phase's static permittivity along c", "methods_and_checks": ["DFT, for one domain at 0 K, from structures that the learned potential PET-MAD proposed. Each functional has its own relaxations. Against measurements, the static permittivity of stress-free cells in r²SCAN+rVV10 had errors of −35 to +15% (9 values) in AlN and its alloys."], "members": [{"member": "n = 0 (Al48N48)", "r²SCAN+rVV10": 8.66, "r²SCAN": 8.69, "PBEsol": 9.24, "LDA": 9.0}, {"member": "n = 4 (Al40Zn4Ti4N48)", "r²SCAN+rVV10": 10.41, "r²SCAN": 10.46, "PBEsol": 11.14, "LDA": 10.87}, {"member": "n = 8 (Al32Zn8Ti8N48)", "r²SCAN+rVV10": 11.13, "r²SCAN": 11.2, "PBEsol": 11.97, "LDA": 11.7}], "agreement": {"margin": 0.05, "all methods": {"on_each_member's_sign": {"agree": 3, "disagree": 0}, "on_each_pair's_order": {"agree": 3, "disagree": 0}}, "r²SCAN against r²SCAN+rVV10": {"on_each_member's_sign": {"agree": 3, "disagree": 0}, "on_each_pair's_order": {"agree": 3, "disagree": 0}, "mean_difference": 0.05, "mean_absolute_difference_as_percent_of_the_mean_size": 0.5, "mean_absolute_difference_in_changes_between_members_as_percent_of_their_mean_size": 1.6}, "PBEsol against r²SCAN+rVV10": {"on_each_member's_sign": {"agree": 3, "disagree": 0}, "on_each_pair's_order": {"agree": 3, "disagree": 0}, "mean_difference": 0.717, "mean_absolute_difference_as_percent_of_the_mean_size": 7.1, "mean_absolute_difference_in_changes_between_members_as_percent_of_their_mean_size": 10.5}, "LDA against r²SCAN+rVV10": {"on_each_member's_sign": {"agree": 3, "disagree": 0}, "on_each_pair's_order": {"agree": 3, "disagree": 0}, "mean_difference": 0.457, "mean_absolute_difference_as_percent_of_the_mean_size": 4.5, "mean_absolute_difference_in_changes_between_members_as_percent_of_their_mean_size": 9.3}}}, {"quantity": "the wurtzite phase's e33, in C/m²", "methods_and_checks": ["DFT, for one domain at 0 K, from structures that the learned potential PET-MAD proposed. Each functional has its own relaxations. Against measurements, the constants e of stress-free cells in r²SCAN+rVV10 had errors of −13 to +24% (14 values) in AlN and its alloys."], "members": [{"member": "n = 0 (Al48N48)", "r²SCAN+rVV10": 1.03, "r²SCAN": 0.98, "PBEsol": 1.08, "LDA": 1.14}, {"member": "n = 4 (Al40Zn4Ti4N48)", "r²SCAN+rVV10": 1.09, "r²SCAN": 1.04, "PBEsol": 1.15, "LDA": 1.22}, {"member": "n = 8 (Al32Zn8Ti8N48)", "r²SCAN+rVV10": 0.88, "r²SCAN": 0.82, "PBEsol": 0.92, "LDA": 1.0}], "agreement": {"margin": 0.015, "all methods": {"on_each_member's_sign": {"agree": 3, "disagree": 0}, "on_each_pair's_order": {"agree": 3, "disagree": 0}}, "r²SCAN against r²SCAN+rVV10": {"on_each_member's_sign": {"agree": 3, "disagree": 0}, "on_each_pair's_order": {"agree": 3, "disagree": 0}, "mean_difference": -0.0533, "mean_absolute_difference_as_percent_of_the_mean_size": 5.3, "mean_absolute_difference_in_changes_between_members_as_percent_of_their_mean_size": 4.8}, "PBEsol against r²SCAN+rVV10": {"on_each_member's_sign": {"agree": 3, "disagree": 0}, "on_each_pair's_order": {"agree": 3, "disagree": 0}, "mean_difference": 0.05, "mean_absolute_difference_as_percent_of_the_mean_size": 5.0, "mean_absolute_difference_in_changes_between_members_as_percent_of_their_mean_size": 9.5}, "LDA against r²SCAN+rVV10": {"on_each_member's_sign": {"agree": 3, "disagree": 0}, "on_each_pair's_order": {"agree": 3, "disagree": 0}, "mean_difference": 0.12, "mean_absolute_difference_as_percent_of_the_mean_size": 12.0, "mean_absolute_difference_in_changes_between_members_as_percent_of_their_mean_size": 9.5}}}, {"quantity": "the wurtzite phase's d33 with its plane clamped, in pm/V", "methods_and_checks": ["DFT, for one domain at 0 K, from structures that the learned potential PET-MAD proposed. Each functional has its own relaxations. Against measurements, the constants d of stress-free cells in r²SCAN+rVV10 had errors of −22 to +28% (9 values) in AlN and its alloys."], "members": [{"member": "n = 0 (Al48N48)", "r²SCAN+rVV10": 2.17, "r²SCAN": 2.08, "PBEsol": 2.45, "LDA": 2.47}, {"member": "n = 4 (Al40Zn4Ti4N48)", "r²SCAN+rVV10": 2.62, "r²SCAN": 2.51, "PBEsol": 2.95, "LDA": 2.98}, {"member": "n = 8 (Al32Zn8Ti8N48)", "r²SCAN+rVV10": 2.29, "r²SCAN": 2.14, "PBEsol": 2.58, "LDA": 2.66}], "agreement": {"margin": 0.05, "all methods": {"on_each_member's_sign": {"agree": 3, "disagree": 0}, "on_each_pair's_order": {"agree": 3, "disagree": 0}}, "r²SCAN against r²SCAN+rVV10": {"on_each_member's_sign": {"agree": 3, "disagree": 0}, "on_each_pair's_order": {"agree": 3, "disagree": 0}, "mean_difference": -0.117, "mean_absolute_difference_as_percent_of_the_mean_size": 4.9, "mean_absolute_difference_in_changes_between_members_as_percent_of_their_mean_size": 13.3}, "PBEsol against r²SCAN+rVV10": {"on_each_member's_sign": {"agree": 3, "disagree": 0}, "on_each_pair's_order": {"agree": 3, "disagree": 0}, "mean_difference": 0.3, "mean_absolute_difference_as_percent_of_the_mean_size": 12.7, "mean_absolute_difference_in_changes_between_members_as_percent_of_their_mean_size": 11.1}, "LDA against r²SCAN+rVV10": {"on_each_member's_sign": {"agree": 3, "disagree": 0}, "on_each_pair's_order": {"agree": 3, "disagree": 0}, "mean_difference": 0.343, "mean_absolute_difference_as_percent_of_the_mean_size": 14.5, "mean_absolute_difference_in_changes_between_members_as_percent_of_their_mean_size": 15.6}}}, {"quantity": "the wurtzite phase's thickness coupling kt², in %", "methods_and_checks": ["DFT, for one domain at 0 K, from structures that the learned potential PET-MAD proposed. Each functional has its own relaxations. Against measurements, the coupling of stress-free cells in r²SCAN+rVV10 had errors of −4 to +94% (7 values) in AlN and its alloys."], "members": [{"member": "n = 0 (Al48N48)", "r²SCAN+rVV10": 2.8, "r²SCAN": 2.6, "PBEsol": 3.1, "LDA": 3.4}, {"member": "n = 4 (Al40Zn4Ti4N48)", "r²SCAN+rVV10": 3.0, "r²SCAN": 2.7, "PBEsol": 3.3, "LDA": 3.6}, {"member": "n = 8 (Al32Zn8Ti8N48)", "r²SCAN+rVV10": 2.0, "r²SCAN": 1.7, "PBEsol": 2.2, "LDA": 2.5}], "agreement": {"margin": 0.15, "all methods": {"on_each_member's_sign": {"agree": 3, "disagree": 0}, "on_each_pair's_order": {"agree": 2, "disagree": 0, "too_close_to_tell": 1}}, "r²SCAN against r²SCAN+rVV10": {"on_each_member's_sign": {"agree": 3, "disagree": 0}, "on_each_pair's_order": {"agree": 2, "disagree": 0, "too_close_to_tell": 1}, "mean_difference": -0.267, "mean_absolute_difference_as_percent_of_the_mean_size": 10.3, "mean_absolute_difference_in_changes_between_members_as_percent_of_their_mean_size": 10.0}, "PBEsol against r²SCAN+rVV10": {"on_each_member's_sign": {"agree": 3, "disagree": 0}, "on_each_pair's_order": {"agree": 3, "disagree": 0}, "mean_difference": 0.267, "mean_absolute_difference_as_percent_of_the_mean_size": 10.3, "mean_absolute_difference_in_changes_between_members_as_percent_of_their_mean_size": 10.0}, "LDA against r²SCAN+rVV10": {"on_each_member's_sign": {"agree": 3, "disagree": 0}, "on_each_pair's_order": {"agree": 3, "disagree": 0}, "mean_difference": 0.567, "mean_absolute_difference_as_percent_of_the_mean_size": 21.8, "mean_absolute_difference_in_changes_between_members_as_percent_of_their_mean_size": 10.0}}}, {"quantity": "the wurtzite phase's C33, in GPa", "methods_and_checks": ["DFT, for one domain at 0 K, from structures that the learned potential PET-MAD proposed. Each functional has its own relaxations. Against measurements, the stiffness of stress-free cells in r²SCAN+rVV10 had errors of −16 to +14% (19 values) in AlN and its alloys."], "members": [{"member": "n = 0 (Al48N48)", "r²SCAN+rVV10": 475.0, "r²SCAN": 473.0, "PBEsol": 441.0, "LDA": 463.0}, {"member": "n = 4 (Al40Zn4Ti4N48)", "r²SCAN+rVV10": 417.0, "r²SCAN": 415.0, "PBEsol": 389.0, "LDA": 408.0}, {"member": "n = 8 (Al32Zn8Ti8N48)", "r²SCAN+rVV10": 383.0, "r²SCAN": 381.0, "PBEsol": 359.0, "LDA": 377.0}], "agreement": {"margin": 1.5, "all methods": {"on_each_member's_sign": {"agree": 3, "disagree": 0}, "on_each_pair's_order": {"agree": 3, "disagree": 0}}, "r²SCAN against r²SCAN+rVV10": {"on_each_member's_sign": {"agree": 3, "disagree": 0}, "on_each_pair's_order": {"agree": 3, "disagree": 0}, "mean_difference": -2.0, "mean_absolute_difference_as_percent_of_the_mean_size": 0.5, "mean_absolute_difference_in_changes_between_members_as_percent_of_their_mean_size": 0.0}, "PBEsol against r²SCAN+rVV10": {"on_each_member's_sign": {"agree": 3, "disagree": 0}, "on_each_pair's_order": {"agree": 3, "disagree": 0}, "mean_difference": -28.7, "mean_absolute_difference_as_percent_of_the_mean_size": 6.7, "mean_absolute_difference_in_changes_between_members_as_percent_of_their_mean_size": 10.9}, "LDA against r²SCAN+rVV10": {"on_each_member's_sign": {"agree": 3, "disagree": 0}, "on_each_pair's_order": {"agree": 3, "disagree": 0}, "mean_difference": -9.0, "mean_absolute_difference_as_percent_of_the_mean_size": 2.1, "mean_absolute_difference_in_changes_between_members_as_percent_of_their_mean_size": 6.5}}}]}